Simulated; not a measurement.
{"series": "A film of a tetragonal (P4mm) perovskite-type crystal (001), 17 cation planes thick, ending in BO₂, at the polar bulk's lattice, between SrO-ended SrVO₃(001) electrodes", "what_changes": "the film", "about": "These values are gathered from the members' own records, and the series may have further members that aren't given here. A pair of members is compared in the methods that have both. The methods disagree on it if two put it in opposite orders, each by more than any stated margin, and it's otherwise too close to tell if one is within that margin. Signs are counted likewise. A percentage is null where the mean size is within the margin. Agreement between methods doesn't show that they're right.", "quantities": [{"quantity": "the electron barrier at the top electrode, with the polarisation pointing towards it, with HSE06's band edges, in eV", "methods_and_checks": ["Each is a shorted, periodic stack at 0 K, relaxed in r²SCAN+rVV10 in VASP from one domain, with interfaces that the learned potential PET-MAD proposed. The other methods are single points on that structure. The electrodes are strained onto the film, by amounts and in cells that can differ between members. An alloy is one ordered arrangement. A stack with an electrode of pure Fe, Co or Ni has collinear spin, and any other has no spin, even if it's magnetic. A barrier is the distance from the Fermi level to the film's band edge, extrapolated to its outermost cations along the straight line of the electrostatic potential at its middle's atoms, whose slope is the field. In a polar (001) fluorite that line is fitted with a tail from each face, which falls to 31% a plane, so its field is the one that the middle would have without the faces' distortions. The values with HSE06's edges are r²SCAN+rVV10's, moved by HSE06's shift of the edge in the film's bulk, so for one bulk their changes are r²SCAN+rVV10's own. These ideal interfaces miss our marks against measured ones, which are rough, oxidised and full of defects. Our 52 barriers with HSE06's edges are a mean of 0.6 eV (28%) off, counting three that we couldn't calculate as wholly wrong, and their changes between electrodes 0.47 eV (94%), with 71% of signs right. In GaN the Fermi level always came out too near the valence band, by up to 1.2 eV. In our own tests, HSE06 in the whole stack differed from its edges alone by a mean of 0.15 eV, and by up to 0.7 (25%). An electrode twice as thick moved two stacks' barriers by up to 0.07 eV (3%), and Quantum ESPRESSO matched VASP's PBEsol barriers to a mean of 0.01 eV (under 1%). Faces of nearly the same energy can have very different barriers, and the search can miss a lower one. Between HfO₂, Hf₀.₅Zr₀.₅O₂ and ZrO₂ on one electrode, beyond the usual shift between those films, 30% of the barriers differed by over 0.25 eV (14% of their mean), and the worst by 2.5 eV, which can reverse the change on switching. So such a difference may come from the face that was found, and not from the film or electrode."]}, {"quantity": "the electron barrier at the top electrode, with the polarisation pointing towards it, in eV", "methods_and_checks": ["Each is a shorted, periodic stack at 0 K, relaxed in r²SCAN+rVV10 in VASP from one domain, with interfaces that the learned potential PET-MAD proposed. The other methods are single points on that structure. The electrodes are strained onto the film, by amounts and in cells that can differ between members. An alloy is one ordered arrangement. A stack with an electrode of pure Fe, Co or Ni has collinear spin, and any other has no spin, even if it's magnetic. A barrier is the distance from the Fermi level to the film's band edge, extrapolated to its outermost cations along the straight line of the electrostatic potential at its middle's atoms, whose slope is the field. In a polar (001) fluorite that line is fitted with a tail from each face, which falls to 31% a plane, so its field is the one that the middle would have without the faces' distortions. These ideal interfaces miss our marks against measured ones, which are rough, oxidised and full of defects. Our 52 barriers with HSE06's edges are a mean of 0.6 eV (28%) off, counting three that we couldn't calculate as wholly wrong, and their changes between electrodes 0.47 eV (94%), with 71% of signs right. In GaN the Fermi level always came out too near the valence band, by up to 1.2 eV. In our own tests, HSE06 in the whole stack differed from its edges alone by a mean of 0.15 eV, and by up to 0.7 (25%). An electrode twice as thick moved two stacks' barriers by up to 0.07 eV (3%), and Quantum ESPRESSO matched VASP's PBEsol barriers to a mean of 0.01 eV (under 1%). Faces of nearly the same energy can have very different barriers, and the search can miss a lower one. Between HfO₂, Hf₀.₅Zr₀.₅O₂ and ZrO₂ on one electrode, beyond the usual shift between those films, 30% of the barriers differed by over 0.25 eV (14% of their mean), and the worst by 2.5 eV, which can reverse the change on switching. So such a difference may come from the face that was found, and not from the film or electrode."], "members": [{"member": "BaTiO₃", "note": "Its cell has 16 Å², with an electrode strained by up to 4%. It has doubts on the k-mesh and spin. ", "r²SCAN+rVV10": -0.24, "PBEsol": -0.24, "LDA": -0.24, "RPBE": -0.23}, {"member": "KNbO₃", "note": "Its cell has 16 Å², with an electrode strained by up to 4%. It has doubts on the k-mesh. ", "r²SCAN+rVV10": -0.34, "PBEsol": -0.38, "LDA": -0.39, "RPBE": -0.37}, {"member": "PbTiO₃", "note": "Its cell has 15 Å², with an electrode strained by up to 2%. It has doubts on the k-mesh and spin. ", "r²SCAN+rVV10": -0.46, "PBEsol": -0.43, "LDA": -0.43, "RPBE": -0.43}, {"member": "PbZr₀.₅Ti₀.₅O₃", "note": "Its cell has 32 Å², with an electrode strained by up to 4%. It has doubts on the k-mesh and spin. ", "r²SCAN+rVV10": -0.34, "PBEsol": -0.33, "LDA": -0.34, "RPBE": -0.32}], "agreement": {"margin": 0.05, "all methods": {"on_each_member's_sign": {"agree": 4, "disagree": 0}, "on_each_pair's_order": {"agree": 4, "disagree": 0, "too_close_to_tell": 2}}, "PBEsol against r²SCAN+rVV10": {"on_each_member's_sign": {"agree": 4, "disagree": 0}, "on_each_pair's_order": {"agree": 4, "disagree": 0, "too_close_to_tell": 2}, "mean_difference": 0.0, "mean_absolute_difference_as_percent_of_the_mean_size": 5.8, "mean_absolute_difference_in_changes_between_members_as_percent_of_their_mean_size": 33.3}, "LDA against r²SCAN+rVV10": {"on_each_member's_sign": {"agree": 4, "disagree": 0}, "on_each_pair's_order": {"agree": 4, "disagree": 0, "too_close_to_tell": 2}, "mean_difference": -0.005, "mean_absolute_difference_as_percent_of_the_mean_size": 5.8, "mean_absolute_difference_in_changes_between_members_as_percent_of_their_mean_size": 36.4}, "RPBE against r²SCAN+rVV10": {"on_each_member's_sign": {"agree": 4, "disagree": 0}, "on_each_pair's_order": {"agree": 5, "disagree": 0, "too_close_to_tell": 1}, "mean_difference": 0.0075, "mean_absolute_difference_as_percent_of_the_mean_size": 6.5, "mean_absolute_difference_in_changes_between_members_as_percent_of_their_mean_size": 28.8}}}, {"quantity": "the electron barrier at the top electrode, with the polarisation pointing away from it, with HSE06's band edges, in eV", "methods_and_checks": ["Each is a shorted, periodic stack at 0 K, relaxed in r²SCAN+rVV10 in VASP from one domain, with interfaces that the learned potential PET-MAD proposed. The other methods are single points on that structure. The electrodes are strained onto the film, by amounts and in cells that can differ between members. An alloy is one ordered arrangement. A stack with an electrode of pure Fe, Co or Ni has collinear spin, and any other has no spin, even if it's magnetic. A barrier is the distance from the Fermi level to the film's band edge, extrapolated to its outermost cations along the straight line of the electrostatic potential at its middle's atoms, whose slope is the field. In a polar (001) fluorite that line is fitted with a tail from each face, which falls to 31% a plane, so its field is the one that the middle would have without the faces' distortions. The values with HSE06's edges are r²SCAN+rVV10's, moved by HSE06's shift of the edge in the film's bulk, so for one bulk their changes are r²SCAN+rVV10's own. These ideal interfaces miss our marks against measured ones, which are rough, oxidised and full of defects. Our 52 barriers with HSE06's edges are a mean of 0.6 eV (28%) off, counting three that we couldn't calculate as wholly wrong, and their changes between electrodes 0.47 eV (94%), with 71% of signs right. In GaN the Fermi level always came out too near the valence band, by up to 1.2 eV. In our own tests, HSE06 in the whole stack differed from its edges alone by a mean of 0.15 eV, and by up to 0.7 (25%). An electrode twice as thick moved two stacks' barriers by up to 0.07 eV (3%), and Quantum ESPRESSO matched VASP's PBEsol barriers to a mean of 0.01 eV (under 1%). Faces of nearly the same energy can have very different barriers, and the search can miss a lower one. Between HfO₂, Hf₀.₅Zr₀.₅O₂ and ZrO₂ on one electrode, beyond the usual shift between those films, 30% of the barriers differed by over 0.25 eV (14% of their mean), and the worst by 2.5 eV, which can reverse the change on switching. So such a difference may come from the face that was found, and not from the film or electrode."]}, {"quantity": "the electron barrier at the top electrode, with the polarisation pointing away from it, in eV", "methods_and_checks": ["Each is a shorted, periodic stack at 0 K, relaxed in r²SCAN+rVV10 in VASP from one domain, with interfaces that the learned potential PET-MAD proposed. The other methods are single points on that structure. The electrodes are strained onto the film, by amounts and in cells that can differ between members. An alloy is one ordered arrangement. A stack with an electrode of pure Fe, Co or Ni has collinear spin, and any other has no spin, even if it's magnetic. A barrier is the distance from the Fermi level to the film's band edge, extrapolated to its outermost cations along the straight line of the electrostatic potential at its middle's atoms, whose slope is the field. In a polar (001) fluorite that line is fitted with a tail from each face, which falls to 31% a plane, so its field is the one that the middle would have without the faces' distortions. These ideal interfaces miss our marks against measured ones, which are rough, oxidised and full of defects. Our 52 barriers with HSE06's edges are a mean of 0.6 eV (28%) off, counting three that we couldn't calculate as wholly wrong, and their changes between electrodes 0.47 eV (94%), with 71% of signs right. In GaN the Fermi level always came out too near the valence band, by up to 1.2 eV. In our own tests, HSE06 in the whole stack differed from its edges alone by a mean of 0.15 eV, and by up to 0.7 (25%). An electrode twice as thick moved two stacks' barriers by up to 0.07 eV (3%), and Quantum ESPRESSO matched VASP's PBEsol barriers to a mean of 0.01 eV (under 1%). Faces of nearly the same energy can have very different barriers, and the search can miss a lower one. Between HfO₂, Hf₀.₅Zr₀.₅O₂ and ZrO₂ on one electrode, beyond the usual shift between those films, 30% of the barriers differed by over 0.25 eV (14% of their mean), and the worst by 2.5 eV, which can reverse the change on switching. So such a difference may come from the face that was found, and not from the film or electrode."]}, {"quantity": "the upward polarisation in the film's middle, as a share of the bulk's at the same strain, after relaxing from the upward state", "methods_and_checks": ["Each is a shorted, periodic stack at 0 K, relaxed in r²SCAN+rVV10 in VASP from one domain, with interfaces that the learned potential PET-MAD proposed. The other methods are single points on that structure. The electrodes are strained onto the film, by amounts and in cells that can differ between members. An alloy is one ordered arrangement. A stack with an electrode of pure Fe, Co or Ni has collinear spin, and any other has no spin, even if it's magnetic. The barriers' changes on switching also miss our mark. Eight are a mean of 0.7 eV (130%) from measured ones, which is worse than guessing no change. SrRuO₃'s screening length on BaTiO₃ is 2.1 and 3.4 times two measured ones. An electrode twice as thick moved two stacks' changes by 0.05 eV (14 and 10%). Faces of nearly the same energy can have very different barriers, and the search can miss a lower one. Between HfO₂, Hf₀.₅Zr₀.₅O₂ and ZrO₂ on one electrode, beyond the usual shift between those films, 30% of the barriers differed by over 0.25 eV (14% of their mean), and the worst by 2.5 eV, which can reverse the change on switching. So such a difference may come from the face that was found, and not from the film or electrode."], "members": [{"member": "BaTiO₃", "note": "Its cell has 16 Å², with an electrode strained by up to 4%. It has doubts on the k-mesh and spin. ", "r²SCAN+rVV10": 0.75}, {"member": "KNbO₃", "note": "Its cell has 16 Å², with an electrode strained by up to 4%. It has doubts on the k-mesh. "}, {"member": "PbTiO₃", "note": "Its cell has 15 Å², with an electrode strained by up to 2%. It has doubts on the k-mesh and spin. ", "r²SCAN+rVV10": 0.67}, {"member": "PbZr₀.₅Ti₀.₅O₃", "note": "Its cell has 32 Å², with an electrode strained by up to 4%. It has doubts on the k-mesh and spin. ", "r²SCAN+rVV10": 0.81}]}, {"quantity": "the top electrode's electron barrier with the polarisation pointing away from it, less that with it pointing towards it, in eV", "methods_and_checks": ["Each is a shorted, periodic stack at 0 K, relaxed in r²SCAN+rVV10 in VASP from one domain, with interfaces that the learned potential PET-MAD proposed. The other methods are single points on that structure. The electrodes are strained onto the film, by amounts and in cells that can differ between members. An alloy is one ordered arrangement. A stack with an electrode of pure Fe, Co or Ni has collinear spin, and any other has no spin, even if it's magnetic. A barrier is the distance from the Fermi level to the film's band edge, extrapolated to its outermost cations along the straight line of the electrostatic potential at its middle's atoms, whose slope is the field. In a polar (001) fluorite that line is fitted with a tail from each face, which falls to 31% a plane, so its field is the one that the middle would have without the faces' distortions. A cubic electrode on a perovskite starts from one registry in both polarities, and otherwise each polarity has its own lowest interfaces. A change in their bonding can outweigh the imperfect screening, and reverse the sign. The barriers' changes on switching also miss our mark. Eight are a mean of 0.7 eV (130%) from measured ones, which is worse than guessing no change. SrRuO₃'s screening length on BaTiO₃ is 2.1 and 3.4 times two measured ones. An electrode twice as thick moved two stacks' changes by 0.05 eV (14 and 10%). Faces of nearly the same energy can have very different barriers, and the search can miss a lower one. Between HfO₂, Hf₀.₅Zr₀.₅O₂ and ZrO₂ on one electrode, beyond the usual shift between those films, 30% of the barriers differed by over 0.25 eV (14% of their mean), and the worst by 2.5 eV, which can reverse the change on switching. So such a difference may come from the face that was found, and not from the film or electrode."]}, {"quantity": "the top electrode's effective screening length, in Å", "methods_and_checks": ["Each is a shorted, periodic stack at 0 K, relaxed in r²SCAN+rVV10 in VASP from one domain, with interfaces that the learned potential PET-MAD proposed. The other methods are single points on that structure. The electrodes are strained onto the film, by amounts and in cells that can differ between members. An alloy is one ordered arrangement. A stack with an electrode of pure Fe, Co or Ni has collinear spin, and any other has no spin, even if it's magnetic. A barrier is the distance from the Fermi level to the film's band edge, extrapolated to its outermost cations along the straight line of the electrostatic potential at its middle's atoms, whose slope is the field. In a polar (001) fluorite that line is fitted with a tail from each face, which falls to 31% a plane, so its field is the one that the middle would have without the faces' distortions. The effective screening length is ε₀ times the barrier's change on switching, over the displacement field's. A cubic electrode on a perovskite starts from one registry in both polarities, and otherwise each polarity has its own lowest interfaces. A change in their bonding can outweigh the imperfect screening, and reverse the sign. The barriers' changes on switching also miss our mark. Eight are a mean of 0.7 eV (130%) from measured ones, which is worse than guessing no change. SrRuO₃'s screening length on BaTiO₃ is 2.1 and 3.4 times two measured ones. An electrode twice as thick moved two stacks' changes by 0.05 eV (14 and 10%). Faces of nearly the same energy can have very different barriers, and the search can miss a lower one. Between HfO₂, Hf₀.₅Zr₀.₅O₂ and ZrO₂ on one electrode, beyond the usual shift between those films, 30% of the barriers differed by over 0.25 eV (14% of their mean), and the worst by 2.5 eV, which can reverse the change on switching. So such a difference may come from the face that was found, and not from the film or electrode."]}, {"quantity": "the field along the polarisation, in MV/cm", "methods_and_checks": ["Each is a shorted, periodic stack at 0 K, relaxed in r²SCAN+rVV10 in VASP from one domain, with interfaces that the learned potential PET-MAD proposed. The other methods are single points on that structure. The electrodes are strained onto the film, by amounts and in cells that can differ between members. An alloy is one ordered arrangement. A stack with an electrode of pure Fe, Co or Ni has collinear spin, and any other has no spin, even if it's magnetic. A barrier is the distance from the Fermi level to the film's band edge, extrapolated to its outermost cations along the straight line of the electrostatic potential at its middle's atoms, whose slope is the field. In a polar (001) fluorite that line is fitted with a tail from each face, which falls to 31% a plane, so its field is the one that the middle would have without the faces' distortions. A cubic electrode on a perovskite starts from one registry in both polarities, and otherwise each polarity has its own lowest interfaces. A change in their bonding can outweigh the imperfect screening, and reverse the sign. The barriers' changes on switching also miss our mark. Eight are a mean of 0.7 eV (130%) from measured ones, which is worse than guessing no change. SrRuO₃'s screening length on BaTiO₃ is 2.1 and 3.4 times two measured ones. An electrode twice as thick moved two stacks' changes by 0.05 eV (14 and 10%). Faces of nearly the same energy can have very different barriers, and the search can miss a lower one. Between HfO₂, Hf₀.₅Zr₀.₅O₂ and ZrO₂ on one electrode, beyond the usual shift between those films, 30% of the barriers differed by over 0.25 eV (14% of their mean), and the worst by 2.5 eV, which can reverse the change on switching. So such a difference may come from the face that was found, and not from the film or electrode."]}]}